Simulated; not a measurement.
{"formula": "CuAs2O6", "space_group": "C2/c", "property": "magnetic ground state among collinear orders", "method": {"name": "r²SCAN", "program": "dft", "known_error": "On insulators without a U in our tests, it told rightly whether a magnet has a net moment or is an antiferromagnet in 124 of 135, missed measured ordered moments by 0.4 μB on average, and gave an order to 9 of 22 that really have none. Its competing phases and elements may have used any of our builds. Put on one zero, their energies agreed within 0.13 meV per atom in nine of ten, but about one magnetic run in fifty ended in another state."}, "notes": ["The moments are spins alone, and a site's is that within a sphere whose radius is about 0.4 of its atom's shortest bond.", "A label such as O1 counts that element's sites, in the structure's order."], "caution": "Some of these results are doubtful; see the notes after them.", "values": {"magnetic_order": "antiferromagnetic", "kind_of_order_is_decided_in_this_method": true, "net_moment_μB_per_formula_unit": 0.0, "site_moments_μB": {"Cu": [0.72, -0.72], "O1": [0.04, -0.04]}, "list_of_orders": [{"order": "the ground state's order (spins opposed in all of the Cu–Cu pairs at 3.21 Å and all at 5.58 Å)", "energy_meV_per_magnetic_atom": -7.4}, {"order": "spins opposed in all of the Cu–Cu pairs at 3.21 Å and half at 5.58 Å", "energy_meV_per_magnetic_atom": -6.6}, {"order": "spins opposed in all of the Cu–Cu pairs at 3.21 Å and none at 5.58 Å", "energy_meV_per_magnetic_atom": -5.8}, {"order": "spins opposed in half of the Cu–Cu pairs at 3.21 Å and half at 5.58 Å", "energy_meV_per_magnetic_atom": -3.5}, {"order": "parallel spins", "energy_meV_per_magnetic_atom": 0}]}, "structure": {"cell": {"a": 10.374, "b": 9.001, "c": 5.271, "beta": 111.12}, "sites": [["Cu", "4e", 0, 0.1022, 0.25], ["As", "8f", 0.218, 0.4011, 0.2546], ["O", "8f", 0.1101, 0.0789, 0.6311], ["O", "8f", 0.1439, 0.4966, 0.4563], ["O", "8f", 0.1552, 0.2324, 0.1987]], "relaxed_in": "r²SCAN", "starting_structure": "a calculated one from the Alexandria database"}, "ground_state": {"method": "r²SCAN", "program": "dft", "energy_above_hull_meV_per_atom": 28}, "notes_on_the_results": {"notes": ["By their coarse meshes of k-points, the list's energies can be several meV off.", "In a separate calculation of its elastic constants at 0 K, a strain lowered the structure's energy, so it came out mechanically unstable. These values are for it undistorted.", "The crystal lies 28 meV per atom above another structure of this formula, one from Alexandria in space group C2/m.", "Spins are opposed in all of the Cu–Cu pairs at 3.21 Å. The spins form alternating (001) layers, 2.5 Å apart.", "This is the lowest state found from 11 collinear starts. The list's distances and energies, per Cu, are from rougher runs with fewer k-points, on the structure relaxed from parallel spins. With the two compared states relaxed and with the full k-points, this state lies 7.7 meV per Cu below parallel spins. The list leaves out further states, from −3.0 up.", "Without a U, the gap in r²SCAN of a compound with moments on an open d shell can be several times too narrow."]}}